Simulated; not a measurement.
{"formula": "GeTe", "space_group": "Fm-3m", "property": "formation and cohesive energy", "units": {"formation energy": "eV per atom", "cohesive energy": "eV per atom"}, "notes": ["These energies are for 0 K, without zero-point motion, and without spin–orbit coupling unless their method names it.", "The starting structure is a calculated one from the Materials Project, with 2 atoms in the primitive cell.", "At room temperature the crystal is rhombohedral, so a measurement may be of that form and not of this one.", "A method without structure_from relaxed the crystal itself. Its time sums all of its runs on this crystal, with any search of magnetic orders. A method with structure_from starts from that ground state, whose runs its time leaves out, and so does one with relaxed_again_from, which then relaxes the crystal by its own method. Runs on elements and free atoms, which many crystals share, are mostly left out too. Machines differ, so like runs' times can differ severalfold. K-points are counted before symmetry."], "calculated": {"the local density approximation": [{"method": "LDA", "program": "dft", "notes": ["Its PAW files were made for PBE, and in tests two programs' LDA formation energies typically differed by 0.01 eV per atom, and by 0.02 in oxides."], "values": {"formation energy": -0.08}, "vCPU_hours": 0.018, "longest_run": "LDA single point (2 atoms, 6×6×6 k-mesh, spin-polarised): 4 s on 4 vCPUs (Intel Xeon)"}], "GGAs": [{"method": "BLYP", "program": "dft", "values": {"formation energy": -0.029}, "vCPU_hours": 0.026, "longest_run": "BLYP relaxation (2 atoms, 7×7×7 k-mesh, 5 steps): 5 s on 4 vCPUs (Intel Xeon)"}, {"method": "PBE", "program": "dft", "values": {"formation energy": -0.073}, "vCPU_hours": 0.019, "longest_run": "PBE relaxation (2 atoms, 7×7×7 k-mesh, 4 steps): 5 s on 4 vCPUs (Intel Xeon)"}, {"method": "PBEsol", "program": "dft", "values": {"formation energy": -0.089}, "vCPU_hours": 0.017, "longest_run": "PBEsol relaxation (2 atoms, 7×7×7 k-mesh, 5 steps): 5 s on 4 vCPUs (Intel Xeon)"}, {"method": "revPBE", "program": "dft", "values": {"formation energy": -0.059}, "vCPU_hours": 0.02, "longest_run": "revPBE relaxation (2 atoms, 7×7×7 k-mesh, 5 steps): 6 s on 4 vCPUs (Intel Xeon)"}, {"method": "RPBE", "program": "dft", "values": {"formation energy": -0.04}, "vCPU_hours": 0.024, "longest_run": "RPBE relaxation (2 atoms, 7×7×7 k-mesh, 5 steps): 4 s on 4 vCPUs (Intel Xeon)"}], "GGAs with dispersion forces": [{"method": "PBE+D3", "program": "dft", "values": {"formation energy": -0.1}, "vCPU_hours": 0.019, "longest_run": "PBE+D3 relaxation (2 atoms, 7×7×7 k-mesh, 5 steps): 6 s on 4 vCPUs (Intel Xeon)"}, {"method": "revPBE+D3", "program": "dft", "values": {"formation energy": -0.113}, "vCPU_hours": 0.02, "longest_run": "revPBE+D3 relaxation (2 atoms, 7×7×7 k-mesh, 5 steps): 6 s on 4 vCPUs (Intel Xeon)"}], "meta-GGAs": [{"method": "r²SCAN", "program": "dft", "values": {"formation energy": 0.004, "cohesive energy": 3.07}, "vCPU_hours": 0.029, "longest_run": "r²SCAN single point (2 atoms, 6×6×6 k-mesh, spin-polarised): 7 s on 4 vCPUs (Intel Xeon)"}, {"method": "r²SCAN+D3", "program": "dft", "values": {"formation energy": -0.011}, "vCPU_hours": 0.032, "longest_run": "r²SCAN+D3 single point (2 atoms, 6×6×6 k-mesh, spin-polarised): 7 s on 4 vCPUs (Intel Xeon)"}, {"method": "r²SCAN+D4", "program": "dft", "values": {"formation energy": -0.007}, "vCPU_hours": 0.031, "longest_run": "r²SCAN+D4 single point (2 atoms, 6×6×6 k-mesh, spin-polarised): 6 s on 4 vCPUs (Intel Xeon)"}, {"method": "r²SCAN+rVV10", "program": "dft", "values": {"formation energy": -0.02, "cohesive energy": 3.3}, "vCPU_hours": 0.063, "longest_run": "r²SCAN+rVV10 relaxation (2 atoms, 7×7×7 k-mesh, 4 steps): 19 s on 4 vCPUs (Intel Xeon)"}, {"method": "r²SCAN+rVV10, corrected for spin–orbit coupling", "program": "dft", "structure_from": "r²SCAN+rVV10", "spin_orbit_shift_from": {"formation energy": "r²SCAN+rVV10+SOC"}, "values": {"formation energy": -0.011}, "vCPU_hours": 0.014, "longest_run": "r²SCAN+rVV10+SOC single point with band energies (2 atoms, 6×6×6 k-mesh, bands at 9 k-points): 13 s on 4 vCPUs (Intel Xeon)"}, {"method": "r²SCAN, corrected for spin–orbit coupling", "program": "dft", "structure_from": "r²SCAN", "spin_orbit_shift_from": {"formation energy": "r²SCAN+SOC"}, "values": {"formation energy": 0.013}, "vCPU_hours": 0.014, "longest_run": "r²SCAN+SOC single point with band energies (2 atoms, 6×6×6 k-mesh, with a search for the band edges over many further k-points): 7 s on 4 vCPUs (AMD EPYC)"}], "hybrid functionals": [{"method": "B3LYP", "program": "dft", "values": {"formation energy": 0.034}, "vCPU_hours": 0.18, "longest_run": "B3LYP relaxation (2 atoms, 5×5×5 k-mesh, 5 steps): 20 s on 16 vCPUs (AMD EPYC)"}, {"method": "HSE06", "program": "dft", "values": {"formation energy": -0.031}, "vCPU_hours": 0.36, "longest_run": "HSE06 single point with band energies (2 atoms, 7×7×7 k-mesh, bands at 7 k-points): 20 s on 16 vCPUs (AMD EPYC)"}, {"method": "HSE06+D3", "program": "dft", "values": {"formation energy": -0.071}, "vCPU_hours": 0.56, "longest_run": "HSE06 single point with band energies (2 atoms, 7×7×7 k-mesh, bands at 7 k-points): 20 s on 16 vCPUs (Intel Xeon)"}, {"method": "HSEsol", "program": "dft", "values": {"formation energy": -0.047}, "vCPU_hours": 0.53, "longest_run": "HSEsol single point with band energies (2 atoms, 7×7×7 k-mesh, bands at 5 k-points): 23 s on 16 vCPUs (Intel Xeon)"}, {"method": "PBE0", "program": "dft", "values": {"formation energy": -0.014}, "vCPU_hours": 0.45, "longest_run": "PBE0 single point with band energies (2 atoms, 7×7×7 k-mesh, bands at 7 k-points): 23 s on 16 vCPUs (AMD EPYC)"}, {"method": "r²SCAN0", "program": "dft", "values": {"formation energy": 0.049}, "vCPU_hours": 0.38, "longest_run": "r²SCAN0 single point with band energies (2 atoms, 7×7×7 k-mesh, bands at 7 k-points): 20 s on 16 vCPUs (Intel Xeon)"}, {"method": "r²SCANh", "program": "dft", "values": {"formation energy": 0.019}, "vCPU_hours": 0.45, "longest_run": "r²SCANh relaxation (2 atoms, 5×5×5 k-mesh, 2 steps): 28 s on 16 vCPUs (AMD EPYC)"}, {"method": "HSE06, corrected for spin–orbit coupling", "program": "dft", "structure_from": "HSE06", "spin_orbit_shift_from": {"formation energy": "r²SCAN+SOC"}, "values": {"formation energy": -0.023}, "vCPU_hours": 2.1, "longest_run": "HSE06+SOC single point with band energies (2 atoms, 7×7×7 k-mesh, bands at 7 k-points): 3.0 min on 16 vCPUs (Intel Xeon)"}]}}